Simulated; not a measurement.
{"formula": "CaRu2Ga3", "space_group": "P6/mmm", "property": "Bader charges", "method": {"name": "r²SCAN, with Bader's analysis of the density", "program": "our DFT code", "known_error": "In our tests on over 100 crystals, our DFT code's and VASP's mean charges of an element differed by 0.01 e in the median, and by about 0.3 e at most, in perchlorates, where our DFT code's match a calculation with all the electrons."}, "notes": ["A Bader charge is not an oxidation state: in a salt it's usually smaller, and in an alloy it also counts how the atoms share the space.", "Our own script averages the atoms' charges, and gives any maximum of the density on a bond between two like atoms of a non-metal or metalloid to those atoms.", "Electrons between the atoms, as in an electride, count as an atom's unless the density has a maximum there.", "The remaining notes are on the crystal's structure and ground state.", "r²SCAN can give a metal moments that are too large, or that the real one lacks, and can choose the wrong order."], "caution": "The crystal's structure or ground state is in some doubt; see the notes after the results.", "values": {"mean_charges_e": {"Ca": 1.4, "Ru": -0.78, "Ga": 0.05}, "mean_basin_volumes_Å3": {"Ca": 13.8, "Ru": 20.2, "Ga": 16.6}}, "structure": {"cell": {"a": 5.465, "c": 4.026}, "sites": [["Ca", "1a", 0, 0, 0], ["Ru", "2c", "1/3", "2/3", 0], ["Ga", "3g", 0.5, 0, 0.5]], "relaxed_in": "r²SCAN", "starting_structure": "a calculated one from the Alexandria database"}, "ground_state": {"method": "r²SCAN", "program": "our DFT code", "energy_above_hull_meV_per_atom": 50, "magnetic_order": "antiferromagnetic"}, "notes_on_the_results": {"notes": ["The remaining notes are on the crystal's structure and ground state.", "Another structure of this formula, one from OQMD in space group Cmcm, lies 29 meV per atom below the crystal.", "The ground state leaves out spin–orbit coupling, which is strong on Ru, and can change or remove the moments, and with them the order and any gap."]}, "run_times": {"this_property": ["Our DFT code, r²SCAN single point with Bader charges (12 atoms, 486 k-points, spin-polarised): 21 s on 16 vCPUs (Intel Xeon)."]}}